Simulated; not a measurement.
{"formula": "ZnVO3", "space_group": "P-1", "property": "electric field gradients and quadrupole couplings", "method": {"name": "r²SCAN+U (U = 1 eV on V)", "program": "dft", "known_error": "In our tests on 74 crystals, none a known magnet or with a U, 83 quadrupole couplings lay typically 10% from the measured ones, but small ones can be far off, and in four salts with nearly degenerate d orbitals Fe's Mössbauer splittings were mostly 1.6 to 3 times too large."}, "notes": ["The gradients are for atoms at rest. Vzz is the tensor's principal value of largest size. A coupling is the size of eQVzz/h, for the isotope's tabulated quadrupole moment Q (Stone, IAEA, INDC(NDS)-0833, 2021). A site's number counts its element's sites in the structure's order.", "The gradients are those of the magnetic state, whose order, uneven filling of the orbitals or slight distortion can give a site a gradient or an asymmetry that the structure's symmetry forbids. Where it makes a site's atoms differ, the largest is given. An NQR line leaves out the hyperfine field of that order, which would split it.", "The remaining notes are on the crystal's structure and ground state.", "r²SCAN+U can choose the wrong magnetic order, or give one to a crystal that really has none.", "A U can give moments to a compound with one d electron that really has none, as it does the metal SrVO₃, and VO₂, whose ions really pair."], "caution": "Some of these results are doubtful; see the notes after them.", "structure": {"cell": {"a": 5.367, "b": 5.481, "c": 5.736, "alpha": 66.36, "beta": 65.74, "gamma": 68.37}, "sites": [["Zn", "2i", 0.0652, 0.4159, 0.2486], ["V", "2i", 0.2453, 0.9093, 0.1002], ["O", "2i", 0.0494, 0.7724, 0.956], ["O", "2i", 0.1964, 0.6537, 0.3959], ["O", "2i", 0.4051, 0.1369, 0.1559]], "relaxed_in": "r²SCAN+U (U = 1 eV on V)", "starting_structure": "a calculated one from the Alexandria database"}, "values": {"sites": {"Zn": {"Vzz_1e21_V_per_m2": 5.37, "asymmetry": 0.48, "isotope": "67Zn", "quadrupole_coupling_size_MHz": 15.8, "highest_NQR_line_MHz": 4.56}, "V": {"Vzz_1e21_V_per_m2": 7.42, "asymmetry": 0.29, "Vzz_axis": "towards a neighbouring O", "isotope": "51V", "quadrupole_coupling_size_MHz": 9.33, "highest_NQR_line_MHz": 1.98}, "O1": {"Vzz_1e21_V_per_m2": 3.1, "asymmetry": 0.98, "isotope": "17O", "quadrupole_coupling_size_MHz": 1.92, "highest_NQR_line_MHz": 0.51}, "O2": {"Vzz_1e21_V_per_m2": 3.19, "asymmetry": 0.95, "isotope": "17O", "quadrupole_coupling_size_MHz": 1.97, "highest_NQR_line_MHz": 0.527}, "O3": {"Vzz_1e21_V_per_m2": 3.53, "asymmetry": 0.68, "isotope": "17O", "quadrupole_coupling_size_MHz": 2.19, "highest_NQR_line_MHz": 0.61}}}, "ground_state": {"method": "r²SCAN+U", "program": "dft", "energy_above_hull_meV_per_atom": 104, "magnetic_order": "ferromagnetic", "kind_of_order_is_decided_in_this_method": false}, "notes_on_the_results": {"notes": ["By Löwdin's projections, V's d orbitals hold 3.23 electrons, and dxy + dx²−y² − (dxz + dyz)/2 − dz² is +0.49, with z along the axis of Vzz. These counts move charge from anions to cations, so they compare only between sites with like neighbours, and to about 0.03 electron. A positive imbalance makes Vzz more positive, but uneven p orbitals, which aren't counted, often outweigh it.", "Where the asymmetry is near 1, Vzz's sign and axis say little.", "The remaining notes are on the crystal's structure and ground state.", "Another structure of this formula, one built by analogy with a form of MgVO₃, in space group Cmcm, lies 99 meV per atom below the crystal.", "The magnetic order is undecided, since the lowest states are too close to rank with confidence.", "The gap depends on the order: in r²SCAN+U and on the same k-points, another state, with opposed spins and no net moment, has a gap that is 0.26 eV wider.", "The electrons with a U may settle in several states, and this is the lowest that a search found in this cell."]}, "run_times": {"this_property": ["r²SCAN+U single point with electric field gradients (10 atoms, 288 k-points, spin-polarised): 25 s on 16 vCPUs (AMD EPYC).", "r²SCAN+U single point (10 atoms, 288 k-points, spin-polarised): 30 s on 16 vCPUs (AMD EPYC).", "Together these used 15 vCPU-minutes."]}}